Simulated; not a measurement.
{"formula": "CdZn3Se4", "space_group": "P-43m", "property": "effective masses", "method": {"name": "r²SCAN without spin–orbit coupling or phonons, as the bare bands' conductivity masses, averaged over each edge's carriers at 300 K", "program": "The DFT code and BoltzTraP2 26.3.1", "known_error": "In our tests against HSE06 with spin–orbit coupling, r²SCAN's mean masses were 8% off for the electrons of 12 semiconductors and 13% off for the holes of nine, which were mostly too light."}, "notes": ["The distance to the next band is the least at one k-point, among the states within 0.1 eV of the edge.", "Spin–orbit coupling splits a degenerate valence top, and in our tests on nine cubic crystals made the holes' density-of-states mass 1.8 times lighter.", "The remaining notes are on the crystal's structure and ground state.", "The gap in r²SCAN is typically 20 to 30% too narrow, by our tests."], "caution": "The crystal's structure or ground state is in some doubt; see the notes after the results.", "structure": {"cell": {"a": 5.783}, "sites": [["Cd", "1a", 0, 0, 0], ["Zn", "3c", 0, 0.5, 0.5], ["Se", "4e", 0.2615, 0.2615, 0.2615]], "relaxed_in": "r²SCAN", "starting_structure": "a calculated one from the Materials Project"}, "values": {"electron_mass_mₑ": 0.13, "electron_density_of_states_mass_mₑ": 0.12, "effective_density_of_conduction_states_at_300_K_per_cm3": 1.1e+18, "conduction_bottom_at": "Γ", "distance_to_the_next_conduction_band_eV": 1.76, "hole_mass_mₑ": 0.75, "hole_density_of_states_mass_mₑ": 2.2, "effective_density_of_valence_states_at_300_K_per_cm3": 8.3e+19, "valence_top_at": "Γ", "distance_to_the_next_valence_band_eV": 0.0}, "ground_state": {"method": "r²SCAN", "program": "dft", "energy_above_hull_meV_per_atom": 14, "magnetic_order": "none"}, "notes_on_the_results": {"notes": ["Three bands meet at the valence top.", "The remaining notes are on the crystal's structure and ground state.", "Learned potentials relaxed some other structures of this formula and put them higher, and DFT didn't calculate them, so one may still be lower."]}, "run_times": {"this_property": ["r²SCAN single point with band energies, 3 runs (8 atoms, 54 k-points): from 6 s (bands at 19 k-points) to 31 s (bands at 143 k-points) on 4 vCPUs (AMD EPYC), summing to 52 s.", "r²SCAN single point with band energies, 3 runs (8 atoms, 54 k-points): from 11 s (bands at 227 k-points) to 18 s (bands at 320 k-points) on 16 vCPUs (AMD EPYC), summing to 43 s.", "BoltzTraP2, band interpolation and Boltzmann transport (8 atoms, 4 bands, 440 irreducible k-points): 8 s on 4 vCPUs (AMD EPYC).", "Together these used 15 vCPU-minutes."]}}